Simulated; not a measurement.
{"formula": "La7RhPt4", "space_group": "Cm", "property": "Bader charges", "method": {"name": "r²SCAN, with Bader's analysis of the density", "program": "our DFT code", "known_error": "In our tests on over 100 crystals, our DFT code's and VASP's mean charges of an element differed by 0.01 e in the median, and by about 0.3 e at most, in perchlorates, where our DFT code's match a calculation with all the electrons."}, "notes": ["Sites are numbered by element in the order of the structure's list, and are given only where an element's atoms differ by 0.05 e or more.", "A Bader charge is not an oxidation state: in a salt it's usually smaller, and in an alloy it also counts how the atoms share the space.", "Our own script averages the atoms' charges, and gives any maximum of the density on a bond between two like atoms of a non-metal or metalloid to those atoms.", "Electrons between the atoms, as in an electride, count as an atom's unless the density has a maximum there.", "The values leave out spin–orbit coupling."], "structure": {"cell": {"a": 13.914, "b": 4.128, "c": 12.679, "beta": 105.02}, "sites": [["La", "2a", 0, 0, 0], ["La", "2a", 0.0764, 0, 0.3071], ["La", "2a", 0.2328, 0, 0.8637], ["La", "2a", 0.3879, 0, 0.4117], ["La", "2a", 0.477, 0, 0.7234], ["La", "2a", 0.6914, 0, 0.577], ["La", "2a", 0.7731, 0, 0.1409], ["Rh", "2a", 0.621, 0, 0.9343], ["Pt", "2a", 0.0366, 0, 0.5428], ["Pt", "2a", 0.4292, 0, 0.1754], ["Pt", "2a", 0.7323, 0, 0.3596], ["Pt", "2a", 0.8506, 0, 0.7865]], "relaxed_in": "r²SCAN", "starting_structure": "a calculated one from the Alexandria database"}, "values": {"mean_charges_e": {"La": 1.35, "Rh": -1.77, "Pt": -1.91}, "charges_of_unlike_sites_e": {"La1": 1.32, "La2": 1.38, "La3": 1.32, "La4": 1.39, "La5": 1.34, "La6": 1.36, "La7": 1.31, "Pt1": -2.0, "Pt2": -1.97, "Pt3": -1.83, "Pt4": -1.84}, "mean_basin_volumes_Å3": {"La": 25.4, "Rh": 31.6, "Pt": 35.5}}, "ground_state": {"method": "r²SCAN", "program": "our DFT code", "energy_above_hull_meV_per_atom": 15, "magnetic_order": "none"}, "run_times": {"this_property": ["Our DFT code, r²SCAN single point with Bader charges (12 atoms, 288 k-points): 42 s on 16 vCPUs (AMD EPYC)."]}}